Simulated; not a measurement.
{"formula": "KBaYBr6", "space_group": "P-31c", "property": "refractive index and optical absorption", "method": {"name": "r²SCAN+rVV10 by independent particles, moved to HSE06's gap, without excitons, local fields, phonons or spin–orbit coupling", "program": "dft", "known_error": "In our tests on 54 crystals with direct gaps over 1.2 eV, it missed the refractive index measured below the gap by 3% on average, while Abbe numbers were about a quarter too high, and absorption near the edge was often only half the measured."}, "notes": ["The onsets rest on HSE06's gap, which is too narrow in such halides, and leave out excitons, which lower a real edge and so take back part of that error. In our tests on five, that gap lay from 1.5 eV under the measured edge of absorption to 0.3 above it.", "The remaining notes are on the crystal's structure and ground state.", "The gap of a halide in r²SCAN+rVV10 is typically 25 to 35% too narrow, by our tests."], "caution": "Some of these results are doubtful; see the notes after them.", "structure": {"cell": {"a": 7.874, "c": 12.846}, "sites": [["K", "2b", 0, 0, 0], ["Ba", "2c", "1/3", "2/3", 0.25], ["Y", "2d", "2/3", "1/3", 0.25], ["Br", "12i", 0.0401, 0.3779, 0.6252]], "relaxed_in": "r²SCAN+rVV10", "starting_structure": "a calculated one from the Alexandria database"}, "values": {"refractive_index_at_long_wavelengths": 1.73, "electronic_permittivity": 2.98, "refractive_index_at_589_nm": 1.76, "refractive_index_at_589_nm_by_polarisation": {"across c": 1.77, "along c": 1.74}, "birefringence_at_long_wavelengths": 0.025, "birefringence_at_589_nm": 0.026, "abbe_number": 32, "onset_of_direct_absorption_at_1_per_μm_eV": 5.64, "onset_above_band_gap_eV": 0.15, "onset_of_direct_absorption_at_10_per_μm_eV": 5.7, "direct_absorption_at_589_nm_per_μm": 0, "efficiency_of_an_ideal_solar_cell_0.5_μm_thick_by_direct_absorption_percent": 0.0}, "ground_state": {"method": "r²SCAN+rVV10", "program": "dft", "energy_above_hull_meV_per_atom": 62, "magnetic_order": "none"}, "notes_on_the_results": {"notes": ["Every transition is moved up by 0.78 eV, which makes the least direct gap 5.60 eV, as in HSE06. The band gap in HSE06 is 5.49 eV, and without phonons nothing is absorbed between the two.", "The transition across r²SCAN+rVV10's least direct gap, at M, is forbidden or nearly so: its Kane energy 2|p|²/m is under 0.01 eV. The first transition at that point whose mean Kane energy is 1 eV or more lies 0.35 eV higher.", "The polarisations' onsets lie close together: their spread, from where one reaches 1 per μm to where all do, is 0.01 eV.", "Up to 13 eV, the mean ε₂, smoothed by 0.1 eV, has peaks of 4.7 at 6.3 eV and 4.6 at 8.9 eV.", "Spin–orbit coupling, which is left out, narrows the band gap by 0.07 eV, and may move the onsets by as much."]}, "run_times": {"this_property": ["HSE06 single point with band energies (18 atoms, 12 k-points, bands at 2 k-points): 14 s on 16 vCPUs (AMD EPYC).", "r²SCAN+rVV10 single point with independent-particle optics (18 atoms, 24 k-points, 208 bands, k·p interpolation between the k-points): 1.9 min on 4 vCPUs (Intel Xeon).", "r²SCAN+rVV10 single point with independent-particle optics (18 atoms, 24 k-points, 1 k-point for the optics, 81 empty bands): 61 s on 4 vCPUs (Intel Xeon).", "Together these used 15 vCPU-minutes."]}}